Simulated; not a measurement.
{"formula": "ZrSe2", "space_group": "P-3m1", "property": "relaxed structure and ground state", "method": {"name": "PBEsol", "program": "VASP 6.6.1", "in_general": "The crystal is relaxed with density functional theory in VASP, a plane-wave PAW code, using PBEsol, a GGA functional, with spin. DFT starts from a learned potential's guess (PET-MAD or PET-OMat) where that lies near the starting structure, and from the starting structure too where the guess goes far. A few collinear magnetic orders are tried wherever a moment survives, and the relaxation keeps the starting symmetry unless such an order lowers it. All this is at 0 K, for perfectly ordered crystals, without zero-point energy, spin–orbit coupling, a Hubbard U or long-range dispersion forces. VASP gives the energies, forces and stresses, and our own optimiser moves the atoms and the cell, with the stress corrected for the finite cutoff."}, "values": {"volume_Å3_per_atom": 24.69, "density_g_per_cm3": 5.59, "formation_energy_eV_per_atom": -1.341, "band_gap_eV": 0.09, "least_direct_gap_eV": 1.01, "magnetic_order": "none"}, "structure": {"cell": {"a": 3.733, "c": 6.136}, "sites": [["Zr", "1a", 0, 0, 0], ["Se", "2d", "1/3", "2/3", 0.2587]], "relaxed_in": "PBEsol", "starting_structure": "a calculated one from the Materials Project", "before_relaxation": {"space_group": "P-3m1", "cell": {"a": 3.811, "c": 6.4}, "sites": [["Zr", "1a", 0, 0, 0], ["Se", "2d", "1/3", "2/3", 0.2441]]}}, "notes_on_the_results": {"notes": ["Relaxed ZrSe₂: space group P-3m1, 3 atoms in the primitive cell, 24.69 Å³ per atom, 5.59 g/cm³", "Neighbours: Zr has 6 Se at 2.68 Å [ZrSe₆ octahedron]. Se has 3 Zr at 2.68 Å. The shortest Zr–Zr distance is 3.73 Å.", "The strongest bonds, judged by their lengths, form layers, and the shortest contact between those is Se–Se at 3.66 Å.", "Formation energy: −1.341 eV per atom, from hcp Zr (space group P6_3/mmc) and trigonal Se (space group P3_121).", "Magnetism: no moments survive from a start with parallel spins.", "Band gap (PBEsol): 0.09 eV, indirect, from Γ to L. The least direct gap is 1.01 eV, at Γ."]}, "run_times": {"this_calculation": ["VASP, PBEsol single point, 2 runs (3 atoms): 11 s (75 k-points, spin-polarised, light settings) and 11 s (384 k-points) on 16 vCPUs.", "The learned potential PET-OMat, finite-difference Hessian to precondition DFT's relaxation, 2 runs (3 atoms): 11 to 13 s each on 4 vCPUs (AMD EPYC).", "VASP, PBEsol relaxation, 2 runs (3 atoms): 42 s (320 k-points, 3 steps) and 51 s (144 k-points, 6 steps) on 16 vCPUs (AMD EPYC).", "VASP, PBEsol single point with band energies (3 atoms, 320 k-points, bands at 266 k-points): 37 s on 16 vCPUs (AMD EPYC).", "Together these used 42 vCPU-minutes."]}}